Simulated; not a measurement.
{"formula": "SiI4", "space_group": "Pa-3", "property": "relaxed structure and ground state", "method": {"name": "B3LYP", "program": "dft", "in_general": "The crystal is relaxed with density functional theory in a plane-wave PAW code, using B3LYP, a hybrid functional that was fitted to molecules, with a fifth of exact exchange, with spin. DFT starts from a learned potential's guess (PET-MAD or PET-OMat) where that lies near the starting structure, and from the starting structure too where the guess goes far. A few collinear magnetic orders are tried wherever a moment survives, and the relaxation keeps the starting symmetry unless such an order lowers it. All this is at 0 K, for perfectly ordered crystals, without zero-point energy, spin–orbit coupling, a Hubbard U or long-range dispersion forces. Here r²SCAN relaxes each crystal first and searches its magnetic orders. B3LYP then relaxes it again on a coarser k-mesh, and its energy is corrected to the usual mesh by the change that r²SCAN shows between the two. In HSE06, where we tested it, that leaves an error of about 2 meV per atom in an insulator, and up to 20 in a metal. Where both functionals give a crystal no moments and a gap of over 0.15 eV, and r²SCAN shows that the coarser mesh displaces its structure, that is corrected in the same way.", "caveats": ["Spin–orbit coupling, which is left out, may narrow this gap. In our tests on 207 iodides, pooled over methods from PBE and r²SCAN to hybrids and G₀W₀, it took 0.2 eV off the gap in the median, and up to 0.5."]}, "caution": "Some of these results are doubtful; see the notes after them.", "structure": {"cell": {"a": 20.001}, "sites": [["Si", "8c", 0.1289, 0.1289, 0.1289], ["I", "8c", 0.1999, 0.1999, 0.1999], ["I", "24d", 0.0623, 0.1997, 0.0536]], "relaxed_in": "B3LYP", "starting_structure": "a measured one from the Crystallography Open Database", "before_relaxation": {"space_group": "Pa-3", "cell": {"a": 11.98}, "sites": [["Si", "8c", 0.1307, 0.1307, 0.1307], ["I", "8c", 0.2471, 0.2471, 0.2471], ["I", "24d", 0.0081, 0.248, 0.02]]}}, "values": {"volume_Å3_per_atom": 200.04, "density_g_per_cm3": 0.89, "formation_energy_eV_per_atom": -0.474, "band_gap_eV": 4.37, "least_direct_gap_eV": 4.37, "magnetic_order": "none"}, "measured": ["The calculation began from the structure of COD 1525681 (Monatshefte für Chemie 131, 813, 2000)."], "notes_on_the_results": {"notes": ["Relaxed SiI₄: space group Pa-3, 40 atoms in the primitive cell, 200.04 Å³ per atom, 0.89 g/cm³", "Neighbours: Si has 4 I at 2.46 Å [SiI₄ tetrahedron]. I1 has 1 Si at 2.46 Å. I2 has 1 Si at 2.46 Å.", "The strongest bonds, judged by their lengths, form separate SiI₄ groups, and the shortest contact between those is I–I at 7.65 Å.", "Formation energy: −0.474 eV per atom, from Si (space group Fd-3m) and solid I₂ (space group Cmce).", "Magnetism: no moments.", "r²SCAN had relaxed the crystal to 46.59 Å³ per atom.", "Band gap (B3LYP): 4.37 eV, direct, at Γ. The valence bands are as high at X, to within 0.01 eV. Spin–orbit coupling, which is left out, may narrow this gap. In our tests on 207 iodides, pooled over methods from PBE and r²SCAN to hybrids and G₀W₀, it took 0.2 eV off the gap in the median, and up to 0.5. On this structure r²SCAN's gap is 3.47 eV, and direct."], "on_the_method": {"caveats": ["Its layers, chains or molecules are all but unbound in this functional, so its volume probably depends on where the relaxation stopped."]}}, "run_times": {"this_calculation": ["r²SCAN single point (40 atoms, 2×2×2 k-mesh, spin-polarised): 1.9 min on 4 vCPUs (Intel Xeon).", "r²SCAN single point, 2 runs (40 atoms): 14 s (1 k-point) and 78 s (2×2×2 k-mesh) on 16 vCPUs (AMD EPYC).", "r²SCAN relaxation (40 atoms, 2×2×2 k-mesh, 6 steps): 2.1 min on 4 vCPUs (Intel Xeon 6975P-C).", "r²SCAN relaxation (40 atoms, 3×3×3 k-mesh, 2 steps): 27 s on 16 vCPUs (Intel Xeon).", "B3LYP relaxation, 2 runs (40 atoms): 80 s (1 k-point, 2 steps) and 45 min (4 k-points, 17 steps) on 32 vCPUs.", "r²SCAN single point with band energies, 2 runs (40 atoms, 4 k-points): 42 s (bands at 4 k-points) and 1.8 min (bands at 11 k-points) on 16 vCPUs (AMD EPYC).", "B3LYP single point with band energies (40 atoms, 1 k-point, bands at 1 k-point): 3.3 min on 32 vCPUs (AMD EPYC).", "Together these used 28 vCPU-hours."]}}